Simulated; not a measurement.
{"title": "The binding of Ta–N pairs in Mo", "host": {"structure": "body-centred cubic", "space_group": "Im-3m (229)", "sites_in_the_supercell": 108, "its_shortest_side_Å": 13.4}, "method": "Plane-wave PAW DFT in VASP 6.6.1, at 0 K and with no zero-point energy, in one periodic supercell of the ideal crystal. The learned potential PET-MAD proposed starts, and r²SCAN relaxed them. PBEsol and RPBE are single points on those structures, scaled to each one's own volume, and might themselves prefer others. All three share r²SCAN's corrections for a denser k-mesh and for elastic images. Relaxations were at a fixed lattice, at 420 eV on a 2×2×2 Γ-centred mesh. The pairs' began shaken, and any symmetry that they nearly ended with was then made exact. The guests' values are from final single points at 500 eV, on a 3×3×3 Γ-centred mesh, with Gaussian smearing of 0.2 eV extrapolated to none. The denser mesh is 5×5×5 Γ-centred, with r²SCAN's density held, so VASP warns of its stress and forces, which aren't used. The potential relaxed 37 placings of the pair, and r²SCAN 3 of those: the nearest few, and the potential's lowest. So a lower form, or a bound one further apart, can have been missed. Sites are compared without the correction for images, with a replaced atom going to the bulk. Alone, Ta was first relaxed without spin, and then given a starting moment in the final point. No lone moment over 0.15 μB lasted, and the pairs ran without spin. A run with spin began with a few cycles of PBEsol+U, which aren't meant to converge, so that its moments started full. No value has a U.", "definitions": "A binding energy is the total energy of the two lone guests' cells, less that of the pair's cell and the perfect one, so it's positive where they attract. It's corrected for each cell's elastic energy with its periodic images, by point dipoles in an anisotropic continuum, from r²SCAN's stresses and stiffness in all three methods. Each guest is on the site that r²SCAN found lowest for it alone, of those listed as tried, and may shift in a pair. Only the lowest place of each sort is given, and another, such as a second kind of void, can lie within 0.03 eV. The host lacks only the atoms that the guests replace. No further vacancy, antisite or third guest takes part, and nothing precipitates, though any of those may lie far lower. Spins are collinear, with no spin–orbit coupling. A relaxation volume is that by which the free crystal would swell, and a moment is that in the atom's own sphere. A guest's neighbours are the host's atoms up to 0.35 Å beyond its nearest. A lone guest's offset of under 0.1 Å from its site may only be left from a shaken start.", "lab_check": "Pairs of a substitutional and an interstitial guest missed our mark against measurements. For O with Ti, V and Ta in Nb, r²SCAN binds too weakly by 0.19, 0.14 and 0.24 eV (27, 25 and 80%), so its mean error is 37% of their mean binding, where the mark was 30%. The signs and the order are right. Those measurements (Lauf and Altstetter, Acta Metall. 27, 1979) rest on a model of trapping in alloys of a few per cent. No other host, and no interstitial but O, was checked.", "known_errors": "The cell's size is probably the largest error. Going from 108 to 256 atoms moved r²SCAN's binding energy of the closest pair by 0.004 eV (2%) for Al–Al in Cu and 0.005 (10%) for Cu–Cu in Al, but by 0.08 (48%) for Ti–O in Al, whose greatest fell by 0.06 (60%). So one of under about 0.1 eV may be the cell's, even where the methods agree. Relaxing at the coarser settings can leave 0.02 eV, which is 20% of a weak binding of 0.1 eV. In five cases, denser meshes moved r²SCAN's by up to 0.024 eV (at most 14% of a case's largest), and the other two methods', with the shared correction, by up to 0.04 (at most 42%). In two, a higher cutoff with harder datasets moved them by up to 0.008 eV (5%). Those tests moved a lone guest's relaxation volume by up to 1.3 Å³ (20%). A harder search with the same potential, from another seed, found no lower pair in 6 of 6 cases. All these tests were in Al or Cu, but for one of the self-consistent mesh in Mo. Halving the smearing moves a binding energy by 0.005 eV on average (5% of a weak one), and by up to 0.025. No second code has repeated these values.", "host's_volume_per_atom_Å³": {"r²SCAN": 15.7, "PBEsol": 15.36, "RPBE": 16.04}, "lone_guests_in_r²SCAN": {"Ta": {"site": "in place of Mo", "neighbours_Å": "8 Mo at 2.75", "off_its_site_Å": 0.0, "Bader_charge": 0.6, "moment_μB": 0.0, "relaxation_volume_Å³": 2.0, "principal_elastic_dipoles_eV": [3.5, 3.5, 3.5]}, "N": {"site": "between the sites", "other_sites_tried_eV_above_it": {"off-centre in a vacancy of Mo": 1.09}, "neighbours_Å": "2 Mo at 1.94, 4 Mo at 2.19", "Bader_charge": -1.51, "relaxation_volume_Å³": 8.0, "principal_elastic_dipoles_eV": [6.7, 6.7, 27.5]}}, "pairs": [{"distance_Å": 1.96, "binding_energy_eV": {"r²SCAN": -0.08, "PBEsol": -0.142, "RPBE": -0.112}, "of_which_the_corrections_eV": {"for_images": 0.01, "to_the_densest_mesh": 0.004}, "r²SCAN": {"shared_neighbours": 4, "change_in_relaxation_volume_Å³": 0.3, "host's_largest_move_Å": 0.36, "Ta": {"neighbours_Å": "4 Mo at 2.64, 5 Mo at 2.92", "off_its_site_Å": 0.35, "Bader_charge": 0.8}, "N": {"neighbours_Å": "1 Mo at 1.91, 4 Mo at 2.20", "Bader_charge": -1.55}}}, {"distance_Å": 2.19, "binding_energy_eV": {"r²SCAN": 0.254, "PBEsol": 0.237, "RPBE": 0.233}, "of_which_the_corrections_eV": {"for_images": 0.009, "to_the_densest_mesh": 0.002}, "r²SCAN": {"shared_neighbours": 4, "change_in_relaxation_volume_Å³": -0.1, "host's_largest_move_Å": 0.36, "Ta": {"neighbours_Å": "4 Mo at 2.77, 2 Mo at 2.80, 2 Mo at 2.91, 2 Mo at 3.10", "off_its_site_Å": 0.07, "Bader_charge": 0.79}, "N": {"neighbours_Å": "2 Mo at 1.94, 1 Mo at 2.15, 2 Mo at 2.21", "Bader_charge": -1.55}}}, {"distance_Å": 3.55, "binding_energy_eV": {"r²SCAN": 0.04, "PBEsol": 0.039, "RPBE": 0.036}, "of_which_the_corrections_eV": {"for_images": 0.011, "to_the_densest_mesh": -0.002}, "r²SCAN": {"shared_neighbours": 2, "change_in_relaxation_volume_Å³": 0.0, "host's_largest_move_Å": 0.36, "Ta": {"neighbours_Å": "2 Mo at 2.75, 4 Mo at 2.76, 2 Mo at 2.77", "off_its_site_Å": 0.02, "Bader_charge": 0.61}, "N": {"neighbours_Å": "2 Mo at 1.94, 2 Mo at 2.18, 2 Mo at 2.19", "Bader_charge": -1.51}}}], "greatest_binding_energy_of_these_eV": {"r²SCAN": 0.254, "PBEsol": 0.237, "RPBE": 0.233}, "the_methods'_agreement": {"the_closest_form": "repels in r²SCAN, PBEsol and RPBE", "each_method's_lowest_form": "attracts in r²SCAN, PBEsol and RPBE", "methods_that_prefer_another_form_than_r²SCAN's_by_over_0.02_eV": "none"}, "pairing_constant": {"about": "The number of pairs over the product of the lone guests' numbers, all three counted per host atom, in a dilute solution at equilibrium. It's summed over the listed forms that bind, each by its number of orientations, and has no vibrational or magnetic entropy, so it's good only to an order of magnitude at best. It's less sure where a lone guest rattles on its site, as F does in Cu, whose 24 orientations could as well count as one. The guests may not move fast enough to reach it.", "log10_at_100_°C": {"r²SCAN": 4.0, "PBEsol": 3.8, "RPBE": 3.8}, "log10_at_400_°C": {"r²SCAN": 2.5, "PBEsol": 2.4, "RPBE": 2.4}}, "atoms_near_r²SCAN's_lowest_pair_Å": "Ta 0.00 0.00 0.00; N -1.55 -1.55 0.00; Mo -1.53 -1.53 1.94; Mo -1.53 -1.53 -1.94; Mo -3.07 -3.07 0.00; Mo 0.02 -3.10 0.00; Mo -3.10 0.02 0.00; Mo -1.54 1.64 1.61; Mo 1.64 -1.54 -1.61; Mo 1.64 -1.54 1.61; Mo -1.54 1.64 -1.61; Mo 1.63 1.63 1.59; Mo 1.63 1.63 -1.59; Mo 3.18 0.05 0.00; Mo 0.05 3.18 0.00; Mo 0.07 0.07 3.21; Mo 0.07 0.07 -3.21", "run_times": ["a reference's energy against its size, by r²SCAN in VASP (1 atoms): 62 s on 32 vCPUs (AMD EPYC).", "a reference's energy against its size, by PBEsol in VASP (1 atoms): 46 s on 32 vCPUs (AMD EPYC).", "a reference's energy against its size, by RPBE in VASP (1 atoms): 48 s on 32 vCPUs (AMD EPYC).", "a relaxation by r²SCAN at the quick settings, in VASP, 9 runs (108 to 109 atoms): 2,053 to 7,196 s each on 32 vCPUs (AMD EPYC).", "the strained host, for its stiffness, by r²SCAN in VASP, 6 runs (1 atoms): 311 to 1,766 s each on 32 vCPUs (AMD EPYC).", "tests of the perfect cell for a distortion and a moment, by r²SCAN in VASP (108 atoms): 12,443 s on 32 vCPUs (AMD EPYC).", "a single point by r²SCAN at the final settings, and on a denser mesh with its density held, in VASP, 7 runs (108 to 109 atoms): 4,574 to 16,249 s each on 32 vCPUs (AMD EPYC).", "a search with the learned potential PET-MAD, 6 runs: 26 to 174 s each on 8 vCPUs (AMD EPYC, Intel Xeon).", "a single point by PBEsol at the final settings, in VASP, 6 runs (108 to 109 atoms): 833 to 2,402 s each on 32 vCPUs (AMD EPYC, Intel Xeon).", "a single point by RPBE at the final settings, in VASP, 6 runs (108 to 109 atoms): 966 to 2,733 s each on 32 vCPUs (AMD EPYC, Intel Xeon)."]}